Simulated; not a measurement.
{"formula": "Fe(BF4)F", "space_group": "C2/c", "property": "lattice thermal conductivity", "of": {"temperature_K": 300}, "method": {"name": "the phonons' Boltzmann equation by relaxation times, with three-phonon and isotope scattering but none by spins, and wave-like tunnelling between branches, on forces from r²SCAN+U", "program": "The DFT code and phono3py 4.13, with our own scripts for the force constants", "known_error": "In our tests near 300 K, some in PBEsol, crystals that were too anharmonic for this method or had imaginary modes came out at 0.3 to 4 times the measured value."}, "notes": ["The crystal is taken as perfectly ordered, and any mixing of its elements on one kind of site, as in a solid solution, would usually lower the conductivity, and greatly if their masses differ widely.", "The forces are those of the antiferromagnetic state that was calculated, at 0 K. Heat that the spins carry is left out, and so is their scattering of phonons. That scattering would lower the lattice's part, above all where the spins are disordered. In our test at 300 K, MnF₂, MnO and MnTe, and NiO and Fe₂O₃ with a U, came out at 0.7 to 1.4 times their measured conductivities, but Cr₂O₃ at 3.4 times.", "An element's sites are numbered in the order in which the structure lists them.", "The remaining notes are on the crystal's structure and ground state.", "In our tests on five chlorides and bromides, the gap in r²SCAN with a U was up to 1.5 eV too narrow. We have tested no fluoride, whose gap may be several eV too narrow.", "r²SCAN+U can choose the wrong magnetic order, or give one to a crystal that really has none."], "caution": "Some of these results are doubtful; see the notes after them.", "values": {"conductivity_W_per_m_K": null}, "structure": {"cell": {"a": 6.954, "b": 8.123, "c": 7.227, "beta": 116.09}, "sites": [["Fe", "4a", 0, 0, 0], ["B", "4e", 0, 0.3404, 0.25], ["F", "4e", 0, 0.9189, 0.25], ["F", "8f", 0.0868, 0.2407, 0.147], ["F", "8f", 0.1614, 0.4396, 0.3931]], "relaxed_in": "r²SCAN+U (U = 2.5 eV on Fe)", "starting_structure": "a calculated one from the Alexandria database"}, "ground_state": {"method": "r²SCAN+U", "program": "dft", "energy_above_hull_meV_per_atom": 5, "magnetic_order": "antiferromagnetic"}, "notes_on_the_results": {"notes": ["The conductivity isn't settled, since the fitted force constants give imaginary phonons, among them one of 7i cm⁻¹ at Γ, with 97% of its kinetic energy on F (71% on F3 and 22% on F2), which may be the fit's error or a real instability.", "With the imaginary modes simply left out, phono3py gives 1.1 W/(m K) at 300 K, as a mean over directions, with principal values from 0.73 to 1.6. That is by relaxation times and tunnelling, and without four-phonon scattering. It may be far off, and counts as no value. In our test in DFT, five real crystals with modes of up to 110i cm⁻¹ came out at 0.3 to 1.9 times their measured conductivities.", "Its harmonic spectrum, by frozen waves, leaves it unsettled whether any mode is imaginary. The lowest came out at 12i cm⁻¹ at Γ.", "The remaining notes are on the crystal's structure and ground state.", "The crystal lies 5 meV per atom above another structure of this formula, one from our own calculations in space group P4/n."]}, "run_times": {"this_property": ["Drawing of randomly displaced supercells: 3 s on 4 vCPUs (Intel Xeon).", "r²SCAN+U single point, 102 runs (spin-polarised): from 14 s (42 atoms, 2×2×2 k-mesh) to 63 s (70 atoms, 12 k-points) on 16 vCPUs (AMD EPYC), summing to 41 min.", "r²SCAN+U single point, 2 runs (42 atoms, 4 k-points, spin-polarised): 31 to 32 s each on 4 vCPUs (AMD EPYC).", "PBEsol+U single point, 4 runs (14 atoms, spin-polarised): from 7 s (30 k-points, light settings) to 13 s (63 k-points) on 4 vCPUs (AMD EPYC), summing to 40 s.", "PBEsol+U single point (14 atoms, 243 k-points, spin-polarised): 18 s on 16 vCPUs (AMD EPYC).", "PBEsol+U search for the lowest filling of the orbitals, 2 runs (14 atoms, 18 k-points, spin-polarised, light settings): 6 to 8 s each on 4 vCPUs (AMD EPYC).", "PBEsol+U relaxation (14 atoms, 63 k-points, spin-polarised, 7 steps): 13 s on 16 vCPUs (AMD EPYC).", "PBEsol+U single point with band energies, 2 runs (14 atoms, 243 k-points, spin-polarised): 18 s (bands at 42 k-points) and 22 s (bands at 151 k-points) on 16 vCPUs (AMD EPYC).", "PBEsol+U DFPT permittivity and Born charges with their ground state (14 atoms, 63 k-points, further k-points of its own for the field's response, spin-polarised): 34 s on 16 vCPUs (AMD EPYC).", "phono3py, harmonic phonons, after a fit of force constants to given forces (14 atoms, 490 q-points): 79 s on 16 vCPUs (Intel Xeon).", "phono3py, phonon Boltzmann transport by relaxation times with three-phonon scattering, after a fit of force constants to given forces (14 atoms, 490 q-points): 3.0 min on 16 vCPUs (Intel Xeon).", "Together these used 13 vCPU-hours."]}}